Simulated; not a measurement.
{"formula": "In3GaO6", "space_group": "Ia-3", "property": "core-level binding energy in X-ray photoemission", "of": {"line": "O 1s"}, "method": {"name": "HSE06 without the valence electrons' spin–orbit coupling, with a core electron taken out of one atom in a supercell of 40 atoms, and the valence electrons relaxed (ΔSCF)", "program": "dft", "known_error": "In our tests without moments, this calculation in HSE06 missed 25 measured lines of B to Ti by 0.45 eV on average, mostly on the low side."}, "notes": ["The hole leaves the supercell charged. The DFT code adds 0.62 eV for its periodic images, with the electrons' permittivity of 4.3 that it gives in r²SCAN.", "Counted from the valence band's top, an energy tells as much of that top as of the atom's charge, and a spectrum that is counted from the Fermi level would lie higher.", "The energies are the calculation's own, with no measured line to set their scale. In the supercell, the DFT code's search for a lower state of the electrons was off. Satellites, vibrations and surfaces are left out.", "The remaining notes are on the crystal's structure and ground state.", "The gap of an oxide of Zn, Cd, In or tetravalent Sn in r²SCAN is often half the real one."], "caution": "The crystal's structure or ground state is in some doubt; see the notes after the results.", "structure": {"cell": {"a": 9.935}, "sites": [["In", "24d", 0.2864, 0, 0.25], ["Ga", "8a", 0, 0, 0], ["O", "48e", 0.0868, 0.1331, 0.6291]], "relaxed_in": "r²SCAN", "starting_structure": "an ordered model of a disordered alloy, made by putting other elements into a structure from the Materials Project or the Crystallography Open Database and relaxing it with the learned potential PET-OMat"}, "values": {"binding_energy_from_the_valence_band_top_eV": 526.57, "counted_from": "the valence band's top"}, "ground_state": {"method": "r²SCAN", "program": "dft", "energy_above_hull_meV_per_atom": 39, "magnetic_order": "none"}, "notes_on_the_results": {"notes": ["The same calculation in plain r²SCAN gives 527.97 eV. Part of that difference is the core's own, and alike in all of the element's crystals.", "The remaining notes are on the crystal's structure and ground state.", "Another structure of this formula, one from Alexandria in space group R-3, lies 19 meV per atom below the crystal."]}, "run_times": {"this_property": ["HSE06 single point (40 atoms, 3×3×3 k-mesh): 47 s on 16 vCPUs (AMD EPYC).", "r²SCAN DFPT permittivity and Born charges with their ground state (40 atoms, 32 k-points, further k-points of its own for the field's response): 67 s on 16 vCPUs (AMD EPYC).", "pydefect, image-charge correction: 3 s on 4 vCPUs (AMD EPYC).", "HSE06 ΔSCF core-level binding energy from a ground state and a spin-polarised core-hole run (40 atoms, 3×3×3 k-mesh): 13 min on 32 vCPUs (AMD EPYC).", "r²SCAN single point (40 atoms, 3×3×3 k-mesh): 13 s on 4 vCPUs (AMD EPYC).", "r²SCAN ΔSCF core-level binding energy from a ground state and a spin-polarised core-hole run (40 atoms, 3×3×3 k-mesh): 82 s on 16 vCPUs (AMD EPYC).", "Together these used 7.9 vCPU-hours."]}}